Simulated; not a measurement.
{"material": "amorphous Al₄₆Zr₃₀Si₁₅Hf₉ oxide", "nominal_atomic_percent": {"Al": 16.61, "Hf": 3.25, "O": 63.9, "Si": 5.42, "Zr": 10.83}, "how_its_cells_were_made": "The learned potential PET-MAD-S 1.6 cooled 6 melts of about 97 atoms (starting temperature 3100 to 4400 K) at 69 to 97 K/ps, with its pressure corrected to DFT's, to 45% of their starting temperature, and then to 300 K in a few ps. VASP, in r²SCAN+rVV10 without spin, then relaxed each glass's atoms and volume at 0 K. Springs kept the hot anions from pairing. So fast a quench leaves more disorder than a real glass has, and the composition may really crystallise or unmix.", "cell": "Number 2 of 6. One cell's values scatter about the glass's.", "atoms_in_the_cell": {"Al": 16, "Hf": 3, "O": 62, "Si": 6, "Zr": 10}, "structure": {"method": "A learned potential's quench, last relaxed in r²SCAN+rVV10 by our DFT code.", "cubic_cell_side_angstrom": 10.5, "positions_angstrom": {"Al": [[2.12, 3.93, 9.09], [8.63, 2.14, 2.39], [5.3, 9.85, 6.72], [7.5, 2.19, 5.2], [7.22, 5.66, 4.8], [5.15, 3.49, 4.73], [6.08, 5.34, 9.41], [1.04, 9.21, 1.51], [10.46, 5.64, 5.62], [9.77, 7.06, 3.25], [5.98, 9.31, 9.7], [4.78, 2.92, 9.49], [3.04, 4.46, 6.18], [2.87, 0.6, 2.25], [8.86, 0.82, 7.42], [10.02, 3.85, 8.4]], "Hf": [[3.58, 7.56, 10.33], [0.04, 0.09, 4.53], [8.95, 6.46, 8.14]], "O": [[8.84, 6.43, 4.82], [6.91, 8.79, 3.01], [5.91, 8.86, 8.0], [4.15, 8.57, 6.1], [5.88, 1.82, 4.49], [6.99, 6.26, 8.25], [1.24, 10.42, 2.8], [3.92, 1.51, 9.24], [7.84, 3.72, 2.0], [10.27, 9.76, 0.43], [7.05, 1.11, 2.07], [1.3, 4.43, 5.68], [2.73, 3.3, 7.58], [3.44, 2.94, 5.17], [2.88, 4.85, 3.43], [5.34, 2.74, 0.69], [6.29, 0.48, 10.1], [7.75, 8.74, 10.46], [9.11, 4.77, 9.64], [6.32, 5.44, 0.71], [3.8, 10.12, 3.87], [9.85, 7.61, 9.5], [2.62, 2.37, 2.46], [4.63, 6.33, 9.01], [5.26, 3.94, 2.9], [4.79, 4.95, 5.84], [4.65, 0.49, 1.77], [0.46, 5.84, 3.85], [1.08, 5.23, 8.54], [4.22, 0.67, 6.66], [2.6, 7.75, 4.21], [1.0, 1.82, 5.03], [8.87, 6.34, 1.8], [6.68, 5.95, 3.11], [10.12, 3.26, 2.83], [8.71, 1.4, 4.05], [0.42, 6.95, 6.79], [1.83, 9.96, 5.59], [3.92, 9.49, 9.58], [3.63, 6.09, 1.29], [5.95, 3.8, 8.7], [2.63, 8.47, 1.37], [9.46, 4.81, 6.96], [6.48, 9.85, 5.4], [7.49, 1.61, 6.8], [8.51, 8.12, 7.22], [9.16, 10.34, 8.89], [2.95, 6.14, 6.94], [9.4, 10.28, 6.11], [0.73, 3.16, 9.81], [0.45, 7.69, 2.1], [2.11, 0.47, 0.45], [6.52, 7.04, 5.64], [9.6, 8.75, 4.0], [9.9, 2.1, 8.07], [5.49, 8.1, 0.45], [1.27, 4.87, 1.41], [7.06, 3.93, 4.97], [2.11, 7.6, 8.95], [9.43, 1.99, 0.78], [3.48, 4.01, 10.11], [1.74, 0.53, 8.44]], "Si": [[6.54, 4.63, 2.14], [3.05, 9.08, 4.96], [2.97, 0.3, 9.52], [5.87, 1.23, 0.94], [1.64, 6.6, 7.81], [9.24, 9.03, 9.88]], "Zr": [[7.06, 7.47, 1.56], [5.85, 0.01, 3.55], [0.09, 1.18, 9.9], [2.52, 1.48, 6.52], [5.05, 6.78, 7.01], [2.14, 6.65, 2.64], [3.56, 4.03, 1.65], [9.87, 4.48, 1.07], [8.1, 8.55, 5.44], [1.35, 3.52, 3.82]]}}, "density": {"method": "The volume that VASP's r²SCAN+rVV10 gave after the learned potential's quench.", "known_error": "It was 4% from the measured density (root mean square) in 45 oxide glasses and dense films.", "g_per_cm3": 4.36}, "thermal_conductivity": {"method": "Calculated by the harmonic theory of Allen and Feldman, in r²SCAN+rVV10 without spin, by our plane-wave PAW DFT code. That relaxed the cell's atoms again at its volume, to 0.003 eV/Å, and found its force constants by perturbation theory, at 500 eV and Γ. They were interpolated to 4×4×4 wavevectors, with the long-ranged forces of the Born charges. A mode's diffusivity sums its couplings to the others by the heat flux, and we gave that sum's delta function a Gaussian's standard deviation of 1.4 meV, which is four spacings of the lower half of the modes. The modes have Bose–Einstein statistics, and the structure is frozen at every temperature. Anharmonicity, the long free paths of sound waves, any electrons' heat and a film's interfaces are left out.", "known_error": "It usually reads low, and it failed its check on films. For about 55 bulk oxide glasses at room temperature, it gave a median 0.8 of the measured value, and 0.65 to 1.1 for eight in ten. About a quarter of those were measured as diffusivities, which we multiplied by our own heat capacities. For 19 oxide and nitride films the median was 0.8 too, but that range was 0.5 to 1.6, and it predicted the changes between one laboratory's films no better than assuming none. In–Zn and In–Ga–Zn oxides read 0.45 to 0.75, and no oxide of Hf or Zr could be checked. Other temperatures are nearly unchecked, and the cold values can be much lower still, as Si₃N₄'s was at 100 K.", "at_300_k_w_per_m_k": 0.977, "along_x_y_and_z_at_300_k_w_per_m_k": [0.932, 0.991, 1.01], "by_temperature_w_per_m_k": {"100 K": 0.436, "150 K": 0.637, "200 K": 0.787, "250 K": 0.897, "300 K": 0.977, "400 K": 1.08, "500 K": 1.14, "600 K": 1.18}}, "dielectric_response": {"method": "Perturbation theory in r²SCAN+rVV10 by our DFT code, on a shifted 2×2×2 mesh, with the ions' part from the harmonic modes at Γ. One soft mode can dominate that part in a cell.", "known_error": "These weren't themselves checked against measurements. In 356 oxide cells both constants were a median 2% above those of a method in VASP, whose static constant erred by about 25% against measured oxides. That one was 1.6 to 1.8 times too high for five of nine films with much La or Zr, and only 0.4 to 0.6 of the four highest measured constants, those of Nb₂O₅, SrTa₂O₆, LaLuO₃ and a bismuth borate.", "electronic_dielectric_constant": 3.41, "static_dielectric_constant": 15.8, "mean_born_charges_e": {"Al": 2.9, "Hf": 4.92, "O": -2.08, "Si": 3.4, "Zr": 4.75}}, "run_times": ["r²SCAN+rVV10 relaxation, perturbation theory with a field and Allen–Feldman sums in our DFT code (97 atoms): 421 s on 16 vCPUs (AMD EPYC)."]}